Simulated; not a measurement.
{"title": "Diffusion of N through NbAl₃, as an interstitial", "series": ["Light impurities in NbAl₃, between the sites", "N in intermetallic compounds, between the sites"], "method": "Plane-wave PAW DFT in VASP 6.6.1, in a neutral periodic cell of the ideal crystal, of fixed size, with no spin–orbit coupling. The supercells have no spin, though PBEsol tested the guest's main structures for a moment. The learned potentials PET-OMat-S 1.0 and PET-MAD-S 1.6 proposed structures and shaped the optimiser's steps, and give none of the values. r²SCAN relaxed them with quicker settings: a coarse 2×2×2 k-mesh, a smearing of 0.2 eV, a cutoff of 400 eV, and softer PAW datasets, some with fewer semicore shells. Those also gave the guest's force constants, by central differences with the host held still. Its final energies are single points at 500 eV, with the recommended or harder datasets, on a 5×5×4 mesh in the coarse mesh's density (Harris's energy), extrapolated from a smearing of 0.1 eV to none. For those each structure was given any symmetry that it had within 0.1 Å, and stretched to those datasets' lattice, which was relaxed at 800 eV. r²SCAN+rVV10, PBEsol and RPBE gave single points at those structures on the coarse mesh, stretched to each one's own lattice (for r²SCAN+rVV10 only to first order, by the pressure), and take r²SCAN's correction for the mesh and its force constants. Each relaxed its own gases and elements.", "search": "Between them the potentials found 9 forms and tried 91 paths. r²SCAN's runs on those that could matter numbered 11 for single points, 1 for relaxations and 4 for searches for saddles. Each new saddle that converged was followed down to its ends. Twenty random cases were searched again, harder and from another seed but with the same potentials. They gave no path that was over 0.02 eV (1%) lower. The guest may push out a host atom that stays near, but the crystal has no other defect. In a real film, grain boundaries are often much faster than the lattice.", "definitions": "A migration barrier is the highest saddle of the lowest path found on which the guest can travel without end in those directions, over its lowest form. Directions are on the conventional cell's three axes. The diffusivity is a lone interstitial's, from harmonic transition-state theory for each hop found, summed over the crystal's network of them. It counts only the guest's own vibrations, and leaves out the host's, tunnelling, recrossing, expansion, melting and changes of phase. The theory fails where a barrier is under a few kT, and an error of 0.1 eV is 0.75 decades at 400 °C. The activation energy and D₀ are those of the tangent to ln D against 1/kT. The permeability is the interstitials' steady flux times a film's thickness, with 1 bar of each named gas on one side and no guest on the other. It assumes a dilute solution, surfaces in equilibrium with the gases, and that no compound of the guest forms, so under a reactive gas it's only a coefficient, to be scaled down to the guest's real activity. A relaxation volume is the defect's swelling of the crystal at a fixed shape: the rise in the cell's pressure times its volume, over the bulk modulus for an even scaling of the perfect crystal. A free crystal's can differ much where the crystal is anisotropic or its atoms shift under pressure, and a small one even in sign. The strain energy is roughly what the even swelling would release, and hasn't been taken off.", "known_errors": "The main method was set against measurements of B, C, N or O in compounds: 1 of its activation energies was off by 8% (0.17 eV too high). That had too few cases for a verdict. Any other quantity here is unchecked. In tests, a still finer mesh moved barriers by up to 0.04 eV (3%) in eight cases, harder datasets at 600 eV by up to 0.01 eV (1%) in six, and a self-consistent density by as much in five. The fine mesh's own correction can be 0.2 eV (about 10%), so the path that the coarse one chose may not be quite the lowest. The cell's size wasn't tested. Relaxation volumes come from the coarse mesh, and were up to 12% off for five interstitials, and probably about 20% for copper's vacancy, though one doubtful test gave 50%. A hop that seemed to lie well under the highest had only one single point, which can miss its top.", "host": {"name": "NbAl₃", "structure": "TiAl₃ type", "space_group": "I4/mmm (139)", "r²SCAN lattice constants, Å": [3.831, 3.831, 8.57], "r²SCAN bulk modulus, under a uniform stretch with no relaxation, GPa": 137, "supercell": "108 sites, about 12 Å or more from their images", "formation energy, eV per atom": {"r²SCAN": -0.48, "r²SCAN+rVV10": -0.48, "PBEsol": -0.42, "RPBE": -0.42}, "r²SCAN mean Bader charges, e": {"Nb": -0.7, "Al": 0.23}}, "traps": "In r²SCAN, the Al vacancy binds this guest by 1.37 eV. In r²SCAN, the Nb vacancy binds this guest by 1.35 eV. Such traps lower the effective diffusivity, but not the steady permeation by interstitials.", "values": {"migration barrier within the (0 0 1) plane, eV": {"static": {"r²SCAN": 1.22, "r²SCAN+rVV10": 1.23, "PBEsol": 1.31, "RPBE": 1.17}, "with zero-point energies": {"r²SCAN": 1.21, "r²SCAN+rVV10": 1.22, "PBEsol": 1.3, "RPBE": 1.16}}, "migration barrier in all three dimensions, eV": {"static": {"r²SCAN": 1.4, "r²SCAN+rVV10": 1.42, "PBEsol": 1.41, "RPBE": 1.22}, "with zero-point energies": {"r²SCAN": 1.38, "r²SCAN+rVV10": 1.4, "PBEsol": 1.39, "RPBE": 1.2}}, "agreement": "r²SCAN, r²SCAN+rVV10, PBEsol and RPBE put the lowest static barrier from 1.17 to 1.31 eV, a spread of 11% of r²SCAN's value.", "diffusivity in the fastest direction": {"direction, in r²SCAN at 400 °C": "within the (0 0 1) plane", "log₁₀ D, with D in m²/s": {"100 °C": {"r²SCAN": -22.6, "r²SCAN+rVV10": -22.8, "PBEsol": -23.8, "RPBE": -21.8}, "400 °C": {"r²SCAN": -15.2, "r²SCAN+rVV10": -15.3, "PBEsol": -15.8, "RPBE": -14.6}, "800 °C": {"r²SCAN": -11.7, "r²SCAN+rVV10": -11.8, "PBEsol": -12.0, "RPBE": -11.3}}, "activation energy at 400 °C, eV": {"r²SCAN": 1.24, "r²SCAN+rVV10": 1.25, "PBEsol": 1.34, "RPBE": 1.19}, "log₁₀ D₀ at 400 °C, with D₀ in m²/s": {"r²SCAN": -5.9, "r²SCAN+rVV10": -5.9, "PBEsol": -5.7, "RPBE": -5.6}}, "diffusivity in the slowest direction": {"direction, in r²SCAN at 400 °C": "along [0 0 1]", "log₁₀ D, with D in m²/s": {"100 °C": {"r²SCAN": -24.2, "r²SCAN+rVV10": -24.5, "PBEsol": -24.4, "RPBE": -21.9}, "400 °C": {"r²SCAN": -15.8, "r²SCAN+rVV10": -16.0, "PBEsol": -16.0, "RPBE": -14.7}, "800 °C": {"r²SCAN": -12.0, "r²SCAN+rVV10": -12.1, "PBEsol": -12.1, "RPBE": -11.3}}, "activation energy at 400 °C, eV": {"r²SCAN": 1.38, "r²SCAN+rVV10": 1.41, "PBEsol": 1.39, "RPBE": 1.2}, "log₁₀ D₀ at 400 °C, with D₀ in m²/s": {"r²SCAN": -5.5, "r²SCAN+rVV10": -5.5, "PBEsol": -5.6, "RPBE": -5.7}}, "log₁₀ of the permeability in the fastest direction, in atoms m⁻¹ s⁻¹": {"under N₂": {"100 °C": {"r²SCAN": -8.0, "r²SCAN+rVV10": -6.6, "PBEsol": -6.3, "RPBE": -12.7}, "400 °C": {"r²SCAN": 3.6, "r²SCAN+rVV10": 4.4, "PBEsol": 4.6, "RPBE": 1.2}, "800 °C": {"r²SCAN": 9.1, "r²SCAN+rVV10": 9.6, "PBEsol": 9.8, "RPBE": 7.7}}, "under NH₃ and H₂": {"100 °C": {"r²SCAN": -11.2, "r²SCAN+rVV10": -9.9, "PBEsol": -12.9, "RPBE": -13.8}, "400 °C": {"r²SCAN": 4.4, "r²SCAN+rVV10": 5.1, "PBEsol": 3.6, "RPBE": 3.1}, "800 °C": {"r²SCAN": 11.9, "r²SCAN+rVV10": 12.3, "PBEsol": 11.4, "RPBE": 11.2}}}}, "the lowest form, in r²SCAN": {"form": "The guest lies 1.92 Å from the nearest site, which is one of Al.", "guest's nearest atoms' distances, Å": {"Al": [1.96, 1.96, 1.96, 1.96, 2.11], "Nb": [2.18]}, "guest's Bader charge, e": -2.67, "guest's Bader volume, Å³": 14.0, "quanta of the guest's vibrations, meV": [59, 61, 61], "relaxation volume, Å³": 6.0, "strain energy of the fixed cell, eV": 0.01, "atoms around the guest (x y z from it, Å)": "Al 1.96 0.00 0.14; Al 0.00 -1.96 0.14; Al 0.00 1.96 0.14; Al -1.96 0.00 0.14; Al 0.00 0.00 2.11; Nb 0.00 0.00 -2.18; Al 1.93 -1.93 -2.10; Al 1.93 1.93 -2.10; Al -1.93 -1.93 -2.10; Al -1.93 1.93 -2.10"}, "the highest saddle for travel within the (0 0 1) plane, in r²SCAN": {"on a hop in which": "the guest moves 2.72 Å", "form": "The guest lies 1.36 Å from the nearest site, which is one of Al.", "guest's nearest atoms' distances, Å": {"Al": [1.77, 1.77, 2.21, 2.21]}, "guest's Bader charge, e": -2.37, "guest's Bader volume, Å³": 13.5, "quanta of the guest's vibrations across the path, meV": [44, 115], "relaxation volume, Å³": 9.0, "strain energy of the fixed cell, eV": 0.02, "atoms around the guest (x y z from it, Å)": "Al 1.25 1.25 0.00; Al -1.25 -1.25 0.00; Al 0.92 -0.92 1.79; Al -0.92 0.92 -1.79; Nb -0.96 0.96 2.07; Nb 0.96 -0.96 -2.07; Al 2.96 -0.98 -0.02; Al 0.98 -2.96 -0.02; Al -0.98 2.96 0.02; Al -2.96 0.98 0.02"}, "the highest saddle for travel in all three dimensions, in r²SCAN": {"on a hop in which": "the guest moves 1.72 Å", "form": "The guest lies 1.44 Å from the nearest site, which is one of Al.", "guest's nearest atoms' distances, Å": {"Al": [1.77, 1.84, 1.88], "Nb": [2.12]}, "guest's Bader charge, e": -2.24, "guest's Bader volume, Å³": 13.3, "quanta of the guest's vibrations across the path, meV": [47, 95], "relaxation volume, Å³": 11.4, "strain energy of the fixed cell, eV": 0.03, "atoms around the guest (x y z from it, Å)": "Al -1.19 0.82 -1.02; Al 1.04 0.59 1.39; Al 1.03 -1.34 -0.83; Nb -1.02 -1.33 1.30; Al 0.97 2.57 -0.88; Nb -1.01 2.56 1.30; Al 2.89 0.64 -0.85; Nb 0.95 0.65 -3.03; Al -2.94 0.63 1.29; Al -2.94 -1.31 -0.85; Al -0.99 -1.29 -3.03; Al -0.99 -3.23 -0.86; Nb 2.93 -1.34 1.34"}, "path": {"about": "These hops can be repeated without end, with any steps between forms that differ by under 0.35 Å, which are taken to have no barrier and aren't listed. Energies here are r²SCAN's with the quicker settings, which can be 0.1 eV or more off, over form A, which is the lowest. A form with no energy wasn't fully relaxed in DFT, and its shape may be a learned potential's.", "forms": {"A": {"energy, eV": 0.0, "form": "The guest lies 1.92 Å from the nearest site, which is one of Al.", "guest's nearest atoms' distances, Å": {"Al": [1.96, 1.96, 1.96, 1.96, 2.11], "Nb": [2.18]}}}, "hops": [{"from": "A", "to": "A", "in which": "the guest moves 2.72 Å", "top, eV": 1.24}]}, "run_times": ["a perfect crystal, relaxed in r²SCAN in VASP, 4 runs (1 to 4 atoms): 50 to 892 s each on 32 vCPUs (AMD EPYC).", "a perfect crystal, relaxed in PBEsol in VASP, 3 runs (1 to 4 atoms): 27 to 309 s each on 32 vCPUs (AMD EPYC).", "a perfect crystal, relaxed in RPBE in VASP, 3 runs (1 to 4 atoms): 27 to 471 s each on 32 vCPUs (AMD EPYC, Intel Xeon).", "a perfect crystal, relaxed in r²SCAN+rVV10 in VASP, 3 runs (1 to 4 atoms): 52 to 593 s each on 32 vCPUs (AMD EPYC).", "a reference gas, relaxed in r²SCAN in VASP, with its vibrations, 3 runs (2 to 4 atoms): 197 to 542 s each on 16 vCPUs (AMD EPYC).", "a reference gas, relaxed in PBEsol in VASP, with its vibrations, 3 runs (2 to 4 atoms): 131 to 211 s each on 16 vCPUs (AMD EPYC).", "a reference gas, relaxed in RPBE in VASP, with its vibrations, 3 runs (2 to 4 atoms): 90 to 210 s each on 16 vCPUs (AMD EPYC).", "a reference gas, relaxed in r²SCAN+rVV10 in VASP, with its vibrations, 3 runs (2 to 4 atoms): 550 to 1,448 s each on 16 vCPUs (AMD EPYC).", "single points in r²SCAN and r²SCAN+rVV10 in VASP, with Bader charges by critic2, and r²SCAN's levels on the fine mesh, 5 runs (108 to 109 atoms): 2,622 to 7,653 s each on 32 vCPUs (AMD EPYC, Intel Xeon).", "a PBEsol single point in VASP, on the coarse mesh, 5 runs (108 to 109 atoms): 289 to 466 s each on 16 vCPUs (AMD EPYC, Intel Xeon).", "a RPBE single point in VASP, on the coarse mesh, 5 runs (108 to 109 atoms): 513 to 663 s each on 16 vCPUs (AMD EPYC, Intel Xeon).", "a search for forms and paths with the learned potential PET-OMat-S 1.0, which only proposes structures (109 atoms): 1,299 s on 8 vCPUs (AMD EPYC).", "a search for forms and paths with the learned potential PET-MAD-S 1.6, which only proposes structures (109 atoms): 2,048 s on 8 vCPUs (AMD EPYC).", "the choice of the next runs, with any further paths from the learned potential PET-OMat-S 1.0, 6 runs: 1 to 3 s each on 4 vCPUs (AMD EPYC, Intel Xeon).", "a r²SCAN single point in VASP, to screen a proposed structure, 11 runs (109 atoms): 495 to 1,043 s each on 16 vCPUs (AMD EPYC, Intel Xeon).", "a r²SCAN relaxation in VASP, with the guest's force constants (109 atoms): 2,588 s on 32 vCPUs (Intel Xeon).", "a r²SCAN search for a saddle in VASP, with the guest's force constants and a descent to its ends, 4 runs (109 atoms): 3,611 to 6,304 s each on 32 vCPUs (AMD EPYC, Intel Xeon).", "PBEsol single points in VASP, with and without spin, 2 runs (109 atoms): 1,160 to 1,553 s each on 16 vCPUs (AMD EPYC)."]}